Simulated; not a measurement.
{"formula": "CuGaTeS", "space_group": "Cc", "property": "point defect", "of": {"defect": "Ga on Cu's site"}, "method": {"name": "HSE06 supercell at one k-point, with the atoms held where r²SCAN left them after a search in PBEsol, and corrected for its size", "program": "VASP 6.6.1, with our DFT code for the band gap and the permittivities, and pydefect 0.10.1 for the correction"}, "notes": ["Charges from +2 to −2 were calculated, in a supercell of 48 atoms whose images lie 10.6 Å apart. There, at one mean-value k-point, away from Γ, VASP relaxed 20 defect structures with PBEsol, and then, with r²SCAN, the best at each charge that the defect held. A relaxation stops, often at its first step in the second functional, once it is predicted to gain under 4 meV more in the first or 8 meV in the second, and that gain is counted. One that runs out of steps may have up to 50 meV left. The size correction (after Kumagai and Oba) uses a static permittivity of 11.8 to 12.9 by axis.", "Only the nearest neighbours are listed, so longer bonds may be left out.", "The remaining notes are on the crystal's structure and ground state.", "r²SCAN puts Cu's and Ag's filled d levels too high, so such a compound's gap is typically 0.6 to 1.1 eV too narrow, and can close."], "caution": "Some of these results are doubtful; see the notes after them.", "structure": {"cell": {"a": 8.021, "b": 8.025, "c": 6.854, "beta": 124.91}, "sites": [["Cu", "4a", 0, 0.1517, 0], ["Ga", "4a", 0.0433, 0.3916, 0.4996], ["Te", "4a", 0.1456, 0.1189, 0.7502], ["S", "4a", 0.1524, 0.3752, 0.2495]], "relaxed_in": "r²SCAN", "starting_structure": "a calculated one from the Open Quantum Materials Database"}, "values": {"host_band_gap_eV": 1.62, "stable_charges": [2, 0], "transition_levels": [{"charges": "+2/0", "above_valence_band_eV": 0.95, "below_conduction_band_eV": 0.67}]}, "ground_state": {"method": "r²SCAN", "program": "our DFT code", "energy_above_hull_meV_per_atom": 40, "magnetic_order": "none"}, "notes_on_the_results": {"notes": ["VASP then ran HSE06 on six of the defect's structures and on the perfect cell, with the atoms held. Those are the states that were stable in r²SCAN or might become so, and the hybrid hasn't tested any other charge. The valence-band top is the perfect cell's highest level, moved by r²SCAN's step from its k-point to the true top, and the gap of 1.6 eV is HSE06's by our DFT code. These values leave out spin–orbit coupling, which narrows the ground state's gap by 0.03 eV.", "As the Fermi level rises through the gap, the defect's charge goes from +2 to 0. (+2/0) lies 0.95 eV above the valence-band top and 0.67 eV below the conduction-band bottom. It takes more than one electron at once (negative U), and there the charge +1 lies 0.11 eV higher. No negative state was found to be stable in the gap (though the crossing (0/−1) lies only 0.27 eV inside the conduction band).", "Counting from the valence-band top, the study from r²SCAN's energies, in the same gap, has (+2/0) at 0.96 eV.", "At a charge of +2, it has 2 S at 2.35 Å and 2 Te at 2.59 Å, where Cu had 2 S at 2.29 Å and 2 Te at 2.59 Å. At a charge of 0, it has 2 S at 2.59 to 2.62 Å, 1 Te at 2.74 Å and 2 Ga at 2.80 to 3.05 Å, where Cu had 2 S at 2.29 Å and 2 Te at 2.59 Å (of which 1 Te is now 3.56 Å away), and lies 1.2 Å off the site.", "At a charge of −2 at least one starting structure didn't settle, or rearranged the whole cell, and is left out."], "on_the_method": {"known_error": "This sort of defect wasn't checked systematically, but donors' levels deeper than 0.1 eV were 0.3 eV from measured ones on average, and anion vacancies' 0.5 eV."}}, "run_times": {"this_property": ["Our DFT code, r²SCAN single point (8 atoms, 60 k-points): 13 s on 4 vCPUs (AMD EPYC).", "Our DFT code, HSE06 single point with band energies (8 atoms, 80 k-points, bands at 4 k-points): 2.7 min on 16 vCPUs (AMD EPYC).", "Our DFT code, r²SCAN single point with band energies (8 atoms, 5×5×5 k-mesh, bands at 4 k-points): 18 s on 4 vCPUs (AMD EPYC).", "Our DFT code, r²SCAN DFPT Γ-point phonons, permittivity and Born charges with their ground state (8 atoms, 128 k-points, further k-points of its own for the field's response): 3.0 min on 16 vCPUs (AMD EPYC).", "pydefect, finite-size charge corrections, 32 runs: 2 to 4 s each on 4 vCPUs, summing to 76 s.", "Its runs, timed or not, include those on the perfect crystal, and the semilocal search for the defect's structures."]}}